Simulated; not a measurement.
{"formula": "MnPd4Au2", "space_group": "P1", "property": "relaxed structure and formation energy", "method": {"name": "r²SCAN", "program": "dft", "known_error": "On magnetic metals in our tests, it missed measured formation enthalpies by 0.08 eV per atom and volumes by 2% on average. Its competing phases and elements may have used any of our builds. Put on one zero, their energies agreed within 0.13 meV per atom in nine of ten, but about one magnetic run in fifty ended in another state."}, "notes": ["A learned potential took the relaxation's first steps, and DFT finished it. No distortion of lower symmetry was looked for, except any that an order of spins or orbitals brings, so the crystal may be unstable against one.", "The values with spin–orbit coupling rest on a further run, with no atom moved and the spins started along c. All the others leave it out.", "The hull is built from a list of measured and predicted phases of these elements, in the same method. Most of those were relaxed by a learned potential and then loosely by DFT, which in a few left the potential's cell as it was.", "In our tests the cohesive energies of 22 transition metals missed by 0.4 eV per atom on average, and a compound carries its elements' errors in proportion.", "The states at the Fermi level are averaged over about 0.1 eV.", "A label such as Mn1 counts that element's sites, in the structure's order.", "The formation energy is relative to antiferromagnetic δ-Mn (lower in r²SCAN than its usual form), fcc Pd (ferromagnetic in r²SCAN, unlike the real metal; the moments lower that metal by about 10 meV per Pd atom) and fcc Au.", "Our list of phases has no other structure of this formula, so none was compared.", "r²SCAN can give a metal moments that are too large, or that the real one lacks, and can choose the wrong order."], "values": {"formation_energy_eV_per_atom": -0.26, "energy_above_hull_meV_per_atom": 17, "cohesive_energy_eV_per_atom": 4.04, "band_gap_eV": 0.0, "states_at_fermi_level_per_eV_per_atom": 0.36, "unenhanced_sommerfeld_coefficient_mJ_per_K2_per_mol_of_atoms": 0.85, "density_g_per_cm3": 13.26, "volume_Å3_per_atom": 15.64, "magnetic_order": "antiferromagnetic", "kind_of_order_is_decided_in_this_method": true, "net_moment_μB_per_formula_unit": 0.0, "formation_energy_with_spin_orbit_eV_per_atom": -0.265, "band_gap_with_spin_orbit_eV": 0.0, "states_at_fermi_level_with_spin_orbit_per_eV_per_atom": 0.37, "dimensions_of_bonding": 3, "is_polar": true, "nearest_neighbours_Å": {"Mn–Pd": 2.72, "Pd–Pd": 2.75, "Pd–Au": 2.77}, "neighbours": {"Mn1": "9 Pd at 2.72 to 2.89 Å and 3 Au (1 at 2.81, 1 at 2.83 and 1 at 2.86 Å) [cuboctahedron]", "Mn2": "7 Pd at 2.72 to 2.85 Å and 5 Au at 2.81 to 2.88 Å [cuboctahedron]", "Pd1 and Pd5": "1 Mn at 2.72 to 2.74 Å, 8 Pd at 2.75 to 2.88 Å and 3 Au at 2.78 to 2.85 Å [cuboctahedron]", "Pd2": "2 Mn at 2.75 and 2.85 Å, 6 Pd at 2.76 to 2.86 Å and 4 Au (2 at 2.79, 1 at 2.83 and 1 at 2.85 Å) [cuboctahedron]", "Pd3": "4 Pd at 2.76 to 2.87 Å, 5 Au at 2.78 to 2.82 Å and 3 Mn (1 at 2.81, 1 at 2.82 and 1 at 2.89 Å) [cuboctahedron]", "Pd4": "3 Mn (1 at 2.74, 1 at 2.78 and 1 at 2.80 Å), 7 Pd at 2.75 to 2.83 Å and 2 Au at 2.81 Å [cuboctahedron]", "Pd6": "4 Au at 2.77 to 2.82 Å, 2 Mn at 2.77 and 2.84 Å and 6 Pd at 2.79 to 2.82 Å [cuboctahedron]", "Pd7": "1 Mn at 2.72 Å, 6 Au at 2.80 to 2.85 Å and 5 Pd (3 at 2.80, 1 at 2.86 and 1 at 2.88 Å) [cuboctahedron]", "Pd8": "6 Pd at 2.76 to 2.83 Å, 3 Mn (1 at 2.76, 1 at 2.77 and 1 at 2.78 Å) and 3 Au (2 at 2.81 and 1 at 2.82 Å) [cuboctahedron]", "Au1": "8 Pd at 2.81 to 2.85 Å, 1 Mn at 2.81 Å and 3 Au (1 at 2.82, 1 at 2.83 and 1 at 2.84 Å) [cuboctahedron]", "Au2": "8 Pd at 2.78 to 2.85 Å, 2 Mn at 2.81 Å and 2 Au at 2.84 Å [cuboctahedron]", "Au3": "7 Pd (4 at 2.79, 1 at 2.81 and 2 at 2.82 Å), 3 Mn (1 at 2.82, 1 at 2.83 and 1 at 2.88 Å) and 2 Au at 2.83 and 2.84 Å [cuboctahedron]", "Au4": "7 Pd at 2.77 to 2.85 Å, 3 Au (1 at 2.82 and 2 at 2.83 Å) and 2 Mn at 2.85 and 2.86 Å [cuboctahedron]"}, "lowest_mixture_of_other_formulas": [{"formula": "MnPd5Au2", "space_group": "Pbam", "share_of_atoms": 0.571, "formation_energy_eV_per_atom": -0.249, "structure_is_by_analogy": true}, {"formula": "MnPd3Au2", "space_group": "Cmmm", "share_of_atoms": 0.429, "formation_energy_eV_per_atom": -0.315, "structure_is_by_analogy": true}], "energy_above_that_mixture_meV_per_atom": 17}, "structure": {"cell": {"a": 4.863, "b": 7.409, "c": 7.426, "alpha": 60.21, "beta": 83.84, "gamma": 70.96}, "sites": [["Mn", "1a", 0, 0, 0], ["Mn", "1a", 0.4974, 0.7877, 0.6263], ["Pd", "1a", 0.4871, 0.5129, 0.4869], ["Pd", "1a", 0.4872, 0.6529, 0.0588], ["Pd", "1a", 0.4912, 0.0729, 0.7751], ["Pd", "1a", 0.4939, 0.932, 0.2014], ["Pd", "1a", 0.9873, 0.5838, 0.2746], ["Pd", "1a", 0.9902, 0.4339, 0.7019], ["Pd", "1a", 0.9922, 0.2865, 0.1303], ["Pd", "1a", 0.9928, 0.861, 0.4211], ["Au", "1a", 0.49, 0.2192, 0.345], ["Au", "1a", 0.4959, 0.3602, 0.9134], ["Au", "1a", 0.9884, 0.7174, 0.8512], ["Au", "1a", 0.9911, 0.1487, 0.5639]], "relaxed_in": "r²SCAN", "before_relaxation": {"source": "a calculated one from the Alexandria database", "space_group": "P1", "cell": {"a": 4.904, "b": 7.47, "c": 7.485, "alpha": 60.21, "beta": 83.68, "gamma": 70.85}, "sites": [["Mn", "1a", 0, 0, 0], ["Mn", "1a", 0.4969, 0.7878, 0.6262], ["Pd", "1a", 0.487, 0.5138, 0.4867], ["Pd", "1a", 0.4872, 0.6539, 0.0575], ["Pd", "1a", 0.4894, 0.0732, 0.7749], ["Pd", "1a", 0.4932, 0.9322, 0.2013], ["Pd", "1a", 0.987, 0.5848, 0.2735], ["Pd", "1a", 0.9902, 0.4348, 0.7011], ["Pd", "1a", 0.9918, 0.2862, 0.1296], ["Pd", "1a", 0.9924, 0.8613, 0.4205], ["Au", "1a", 0.4893, 0.2194, 0.3451], ["Au", "1a", 0.496, 0.3603, 0.9129], ["Au", "1a", 0.9888, 0.7181, 0.8504], ["Au", "1a", 0.9905, 0.1486, 0.5643]]}}, "run_times": {"relaxation_and_ground_state": ["The learned potential PET-OMat, first guess at the structure, which DFT may not use (14 atoms): 10 s on 4 vCPUs (Intel Xeon).", "r²SCAN single point (14 atoms, 45 k-points, spin-polarised): 70 s on 4 vCPUs (Intel Xeon).", "r²SCAN single point, 24 runs (spin-polarised): from 30 s (14 atoms, 240 k-points, light settings) to 3.5 min (28 atoms, 120 k-points, light settings) on 16 vCPUs, summing to 40 min.", "r²SCAN relaxation, 3 runs (spin-polarised): from 49 s (14 atoms, 200 k-points, 5 steps) to 3.4 min (28 atoms, 245 k-points, 4 steps) on 16 vCPUs (AMD EPYC), summing to 6.2 min.", "r²SCAN single point with band energies, 2 runs (28 atoms, 245 k-points, bands at 146 k-points, spin-polarised): 3.5 to 3.6 min each on 16 vCPUs (AMD EPYC).", "r²SCAN single point with density of states (28 atoms, 48 k-points, 384-point k-mesh for the density of states, spin-polarised): 3.5 min on 16 vCPUs (AMD EPYC).", "r²SCAN+SOC single point with density of states (28 atoms, 48 k-points, 384-point k-mesh for the density of states): 17 min on 16 vCPUs (Intel Xeon).", "Together these used 20 vCPU-hours."]}}